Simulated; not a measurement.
{"formula": "BaAuGe3", "space_group": "I4mm", "property": "optical response and colour of a metal", "method": {"name": "r²SCAN", "program": "dft", "known_error": "In our tests on 21 metals, its reflectance near 633 nm missed the measured one by 4 percentage points in the median, but by 19 to 28 in copper, TiN and AuAl₂, and in an earlier test by 38 in VN."}, "notes": ["The spectrum is that of independent particles, without local fields or spin–orbit coupling. The free electrons' damping isn't calculated, but taken as 0.1 eV. The transitions between bands are smeared by 0.1 eV, and their lifetimes, which would smooth peaks and dips, are left out.", "A reflectance is a flat surface's at normal incidence, and the colour is that of its mirror reflection in daylight. They and ε are means over polarisations. The film is free-standing and has that mean ε, and the sunlight is AM1.5G. The sphere is far smaller than the wavelength, and a value for a range is a mean over photon energy.", "r²SCAN puts the filled d bands of Au too high, so any transitions from them begin too low, in a true metal by some tenths of an eV.", "The lowest plasmon is taken as the first energy at which ε₁ rises through zero with an ε₂ under 2, or under 5 if that zero is sharp. The strongest peak of energy loss can lie far higher. Over 8 eV ε₁ often grazes zero, so the plasmon can be many eV wide, and another zero could have counted. Its energy hasn't been tested against measurement."], "structure": {"cell": {"a": 4.694, "c": 10.323}, "sites": [["Ba", "2a", 0, 0, 0], ["Au", "2a", 0, 0, 0.3597], ["Ge", "2a", 0, 0, 0.6153], ["Ge", "4b", 0, 0.5, 0.2454]], "relaxed_in": "r²SCAN", "starting_structure": "a calculated one from the Open Quantum Materials Database"}, "values": {"unscreened_plasma_energy_of_free_electrons_eV": 4.89, "least_unscreened_plasma_energy_over_polarisations_eV": 2.42, "polarisation_of_plasmon_and_onset": "across c", "lowest_plasmon_eV": 11.97, "interband_onset_eV": null, "reflectance_percent": {"450 nm": 56, "550 nm": 54, "633 nm": 58, "650 nm": 59}, "permittivity_at_633_nm": {"ε1": -1.3, "ε2": 23}, "interband_ε2": {"0.5 eV": 34, "0.75 eV": 27, "1 eV": 26, "1.25 eV": 23, "1.5 eV": 23, "2 eV": 21, "3 eV": 16, "5 eV": 6.9}, "plasmonic_quality_−ε1/ε2_at_633_nm": 0.06, "colour_CIELAB": {"L*": 79, "a*": 3, "b*": -1, "C*": 3}, "sunlight_absorbed_by_an_opaque_piece_percent": 41, "daylight_through_a_10_nm_film_percent": 23, "width_of_hyperbolic_range_eV": 0.0, "absorption_of_a_small_sphere_in_water_um2_per_um3": {"400 to 700 nm": 13, "700 to 1350 nm": 4.0}, "mean_interband_ε2_from_800_to_2500_nm": 26}, "ground_state": {"method": "r²SCAN", "program": "dft", "energy_above_hull_meV_per_atom": 11, "magnetic_order": "none"}, "notes_on_the_results": {"notes": ["The free electrons' plasma energy is 4.89 eV (5.7 across c and 2.4 along c). The plasmon is given for light polarised across c, where the crystal conducts best. With the transitions between bands, the lowest plasmon lies at 11.97 eV, where that polarisation's ε₁ rises through zero and ε₂, with the free electrons' part, is 0.88.", "For light polarised across c, the ε₂ of the transitions between bands is already over 1 at 0.3 eV, the lowest energy that is looked at, so no onset is given. A clear window, in which it stays under 1 just above the plasmon, is looked for only where the plasmon lies under 5 eV.", "At 633 nm, by axis, ε is −5.1 + 21i across c and 6.4 + 26i along c. Depending on the polarisation, it reflects 59% across c and 55% along c, a contrast of 5 points by the unrounded values.", "The absorption of a small sphere of it in water has no strong, clear peak between 0.5 and 5 eV, but rises to 83 μm² per μm³ by 5 eV. The sphere's plasmon needs ε₁ near −3.5 and a small ε₂.", "From 0.47 eV to 3.51 eV, ε₁ is negative for one polarisation and positive for another. But to count as hyperbolic it has to be larger in size than ε₂ in both, and no such range is 0.05 eV wide. Within that stretch it comes nearest at 0.67 eV, where ε is −49 + 49i across c and 11 + 11i along c."]}, "run_times": {"this_property": ["r²SCAN single point with independent-particle optics (5 atoms, 600 k-points, 38 empty bands): 8.6 min on 4 vCPUs (AMD EPYC)."]}}